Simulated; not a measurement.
{"series": "The resistance that guests add to the Σ11 (113)[1-10] symmetric tilt boundary of Cu (fcc)", "what_changes": "the guest", "about": "These values are gathered from the members' own records, and the series may have further members that aren't given here. A pair of members is compared in the methods that have both. The methods disagree on it if two put it in opposite orders, each by more than any stated margin, and it's otherwise too close to tell if one is within that margin. Signs are counted likewise. A percentage is null where the mean size is within the margin. Agreement between methods doesn't show that they're right.", "quantities": [{"quantity": "the added specific resistance at 1.18 guests per nm², in fΩ m²", "methods_and_checks": [{"for": ["Ag", "Al", "B", "C", "Cl", "F", "H", "Mg", "N", "Ni", "O", "P", "Ru", "S", "Sc", "Si", "Ta", "Ti", "W", "Zn"], "about": "Landauer transmission from plane-wave DFT, in r²SCAN, PBEsol and LAK (the meta-GGA of Lebeda, Aschebrock and Kümmel), across one flat, ordered boundary that r²SCAN relaxed from potentials' proposals. The resistance leaves out the perfect crystals' ballistic one. We found no usable measurement of what a known amount of an impurity adds to a boundary's resistance. On elemental metals' clean boundaries this method missed its lab check, as in earlier studies, since real polycrystals resisted up to several times as much. The guests are an ordered array, relaxed from the lowest site that a dilute search found."}, {"for": ["Co", "Mn", "Mo"], "about": "The resistance leaves out the perfect crystals' ballistic one. We found no usable measurement of what a known amount of an impurity adds to a boundary's resistance. On elemental metals' clean boundaries this method missed its lab check, as in earlier studies, since real polycrystals resisted up to several times as much. The guests are an ordered array, relaxed from the lowest site that a dilute search found."}], "members": [{"member": "Ag", "note": "The clean boundary has 0.065 fΩ m² in r²SCAN. In r²SCAN and PBEsol and LAK this cell or the clean one lacks the second, refined self-consistent run, so their difference is less sure.", "r²SCAN": 0.0033, "PBEsol": 0.0032, "LAK": 0.0036}, {"member": "Al", "note": "The clean boundary has 0.065 fΩ m² in r²SCAN. In r²SCAN and PBEsol and LAK this cell or the clean one lacks the second, refined self-consistent run, so their difference is less sure.", "r²SCAN": 0.0155, "PBEsol": 0.0133, "LAK": 0.018}, {"member": "B", "note": "The clean boundary has 0.065 fΩ m² in r²SCAN. In r²SCAN and PBEsol and LAK this cell or the clean one lacks the second, refined self-consistent run, so their difference is less sure.", "r²SCAN": 0.0851, "PBEsol": 0.0823, "LAK": 0.0907}, {"member": "C", "note": "The clean boundary has 0.065 fΩ m² in r²SCAN. In LAK this cell or the clean one lacks the second, refined self-consistent run, so their difference is less sure.", "r²SCAN": 0.145, "PBEsol": 0.142, "LAK": 0.148}, {"member": "Cl", "note": "The clean boundary has 0.065 fΩ m² in r²SCAN. In r²SCAN and PBEsol and LAK this cell or the clean one lacks the second, refined self-consistent run, so their difference is less sure.", "r²SCAN": 0.171, "PBEsol": 0.17, "LAK": 0.173}, {"member": "Co", "r²SCAN": 0.0224, "PBEsol": 0.0992, "LDA": 0.091}, {"member": "F", "note": "The clean boundary has 0.065 fΩ m² in r²SCAN. In r²SCAN and PBEsol and LAK this cell or the clean one lacks the second, refined self-consistent run, so their difference is less sure.", "r²SCAN": 0.105, "PBEsol": 0.103, "LAK": 0.107}, {"member": "H", "note": "The clean boundary has 0.065 fΩ m² in r²SCAN. In r²SCAN and PBEsol and LAK this cell or the clean one lacks the second, refined self-consistent run, so their difference is less sure.", "r²SCAN": 0.0207, "PBEsol": 0.0179, "LAK": 0.0223}, {"member": "Mg", "note": "The clean boundary has 0.065 fΩ m² in r²SCAN. In r²SCAN and PBEsol and LAK this cell or the clean one lacks the second, refined self-consistent run, so their difference is less sure.", "r²SCAN": 0.0071, "PBEsol": 0.0068, "LAK": 0.0066}, {"member": "Mn", "r²SCAN": 0.0318, "PBEsol": 0.0527, "LDA": 0.0607}, {"member": "Mo", "r²SCAN": 0.316, "PBEsol": 0.39, "LDA": 0.39}, {"member": "N", "note": "The clean boundary has 0.065 fΩ m² in r²SCAN. In r²SCAN and PBEsol and LAK this cell or the clean one lacks the second, refined self-consistent run, so their difference is less sure.", "r²SCAN": 0.155, "PBEsol": 0.155, "LAK": 0.155}, {"member": "Ni", "note": "The clean boundary has 0.065 fΩ m² in r²SCAN. In r²SCAN the guest hardly binds to this boundary, if at all, so it wouldn't gather there. Its site lies 3.3 Å from the plane, inside a grain. In r²SCAN and PBEsol and LAK this cell or the clean one lacks the second, refined self-consistent run, so their difference is less sure.", "r²SCAN": 0.016, "PBEsol": 0.016, "LAK": 0.0165}, {"member": "O", "note": "The clean boundary has 0.065 fΩ m² in r²SCAN. In r²SCAN and PBEsol and LAK this cell or the clean one lacks the second, refined self-consistent run, so their difference is less sure.", "r²SCAN": 0.109, "PBEsol": 0.109, "LAK": 0.108}, {"member": "P", "note": "The clean boundary has 0.065 fΩ m² in r²SCAN. In r²SCAN and PBEsol and LAK this cell or the clean one lacks the second, refined self-consistent run, so their difference is less sure.", "r²SCAN": 0.118, "PBEsol": 0.111, "LAK": 0.125}, {"member": "Ru", "note": "The clean boundary has 0.065 fΩ m² in r²SCAN. In r²SCAN the guest hardly binds to this boundary, if at all, so it wouldn't gather there. Its site lies 0.0 Å from the plane. In r²SCAN and PBEsol and LAK this cell or the clean one lacks the second, refined self-consistent run, so their difference is less sure.", "r²SCAN": 0.165, "PBEsol": 0.167, "LAK": 0.161}, {"member": "S", "note": "The clean boundary has 0.065 fΩ m² in r²SCAN. In r²SCAN and PBEsol and LAK this cell or the clean one lacks the second, refined self-consistent run, so their difference is less sure.", "r²SCAN": 0.179, "PBEsol": 0.171, "LAK": 0.184}, {"member": "Sc", "note": "The clean boundary has 0.065 fΩ m² in r²SCAN. In r²SCAN and PBEsol and LAK this cell or the clean one lacks the second, refined self-consistent run, so their difference is less sure.", "r²SCAN": 0.0966, "PBEsol": 0.0975, "LAK": 0.0974}, {"member": "Si", "note": "The clean boundary has 0.065 fΩ m² in r²SCAN. In r²SCAN and PBEsol and LAK this cell or the clean one lacks the second, refined self-consistent run, so their difference is less sure.", "r²SCAN": 0.0571, "PBEsol": 0.0529, "LAK": 0.061}, {"member": "Ta", "note": "The clean boundary has 0.065 fΩ m² in r²SCAN. In r²SCAN and PBEsol and LAK this cell or the clean one lacks the second, refined self-consistent run, so their difference is less sure.", "r²SCAN": 0.292, "PBEsol": 0.291, "LAK": 0.286}, {"member": "Ti", "note": "The clean boundary has 0.065 fΩ m² in r²SCAN. In r²SCAN and PBEsol and LAK this cell or the clean one lacks the second, refined self-consistent run, so their difference is less sure.", "r²SCAN": 0.203, "PBEsol": 0.205, "LAK": 0.201}, {"member": "W", "note": "The clean boundary has 0.065 fΩ m² in r²SCAN. In r²SCAN and PBEsol and LAK this cell or the clean one lacks the second, refined self-consistent run, so their difference is less sure.", "r²SCAN": 0.395, "PBEsol": 0.395, "LAK": 0.392}, {"member": "Zn", "note": "The clean boundary has 0.065 fΩ m² in r²SCAN. In r²SCAN and PBEsol and LAK this cell or the clean one lacks the second, refined self-consistent run, so their difference is less sure.", "r²SCAN": 0.0009, "PBEsol": 0.0006, "LAK": 0.0013}], "agreement": {"margin": 0.0019, "PBEsol against r²SCAN": {"on_each_member's_sign": {"agree": 22, "disagree": 0, "too_close_to_tell": 1}, "on_each_pair's_order": {"agree": 244, "disagree": 3, "too_close_to_tell": 6}, "mean_difference": 0.00617, "mean_absolute_difference_as_percent_of_the_mean_size": 7.8, "mean_absolute_difference_in_changes_between_members_as_percent_of_their_mean_size": 13.8}, "LAK against r²SCAN": {"on_each_member's_sign": {"agree": 19, "disagree": 0, "too_close_to_tell": 1}, "on_each_pair's_order": {"agree": 188, "disagree": 0, "too_close_to_tell": 2}, "mean_difference": 0.000905, "mean_absolute_difference_as_percent_of_the_mean_size": 2.2, "mean_absolute_difference_in_changes_between_members_as_percent_of_their_mean_size": 3.3}, "LDA against r²SCAN": {"on_each_member's_sign": {"agree": 3, "disagree": 0}, "on_each_pair's_order": {"agree": 2, "disagree": 1}, "mean_difference": 0.0572, "mean_absolute_difference_as_percent_of_the_mean_size": 46.3, "mean_absolute_difference_in_changes_between_members_as_percent_of_their_mean_size": 15.4}}}, {"quantity": "the added specific resistance at 3.14 guests per nm², in fΩ m²", "methods_and_checks": [{"for": ["Ag", "Al", "B", "C", "Cl", "F", "H", "Mg", "N", "Ni", "O", "P", "Ru", "S", "Sc", "Si", "Ta", "Ti", "W", "Zn"], "about": "Landauer transmission from plane-wave DFT, in r²SCAN, PBEsol and LAK (the meta-GGA of Lebeda, Aschebrock and Kümmel), across one flat, ordered boundary that r²SCAN relaxed from potentials' proposals. The resistance leaves out the perfect crystals' ballistic one. We found no usable measurement of what a known amount of an impurity adds to a boundary's resistance. On elemental metals' clean boundaries this method missed its lab check, as in earlier studies, since real polycrystals resisted up to several times as much. The guests are an ordered array, relaxed from the lowest site that a dilute search found."}, {"for": ["Co", "Mn", "Mo"], "about": "The resistance leaves out the perfect crystals' ballistic one. We found no usable measurement of what a known amount of an impurity adds to a boundary's resistance. On elemental metals' clean boundaries this method missed its lab check, as in earlier studies, since real polycrystals resisted up to several times as much. The guests are an ordered array, relaxed from the lowest site that a dilute search found."}], "members": [{"member": "Ag", "note": "The clean boundary has 0.065 fΩ m² in r²SCAN. In r²SCAN and PBEsol and LAK this cell or the clean one lacks the second, refined self-consistent run, so their difference is less sure.", "r²SCAN": 0.0123, "PBEsol": 0.012, "LAK": 0.0133}, {"member": "Al", "note": "The clean boundary has 0.065 fΩ m² in r²SCAN. In r²SCAN and PBEsol and LAK this cell or the clean one lacks the second, refined self-consistent run, so their difference is less sure.", "r²SCAN": 0.0578, "PBEsol": 0.0538, "LAK": 0.0634}, {"member": "B", "note": "The clean boundary has 0.065 fΩ m² in r²SCAN. In r²SCAN and PBEsol and LAK this cell or the clean one lacks the second, refined self-consistent run, so their difference is less sure.", "r²SCAN": 0.211, "PBEsol": 0.204, "LAK": 0.225}, {"member": "C", "note": "The clean boundary has 0.065 fΩ m² in r²SCAN.", "r²SCAN": 0.38, "PBEsol": 0.373, "LAK": 0.396}, {"member": "Cl", "note": "The clean boundary has 0.065 fΩ m² in r²SCAN. In r²SCAN and PBEsol and LAK this cell or the clean one lacks the second, refined self-consistent run, so their difference is less sure.", "r²SCAN": 0.45, "PBEsol": 0.435, "LAK": 0.461}, {"member": "Co", "r²SCAN": 0.061, "PBEsol": 0.264, "LDA": 0.257}, {"member": "F", "note": "The clean boundary has 0.065 fΩ m² in r²SCAN. In r²SCAN and PBEsol and LAK this cell or the clean one lacks the second, refined self-consistent run, so their difference is less sure.", "r²SCAN": 0.312, "PBEsol": 0.3, "LAK": 0.319}, {"member": "H", "note": "The clean boundary has 0.065 fΩ m² in r²SCAN.", "r²SCAN": 0.0629, "PBEsol": 0.0549, "LAK": 0.0679}, {"member": "Mg", "note": "The clean boundary has 0.065 fΩ m² in r²SCAN. In r²SCAN and PBEsol and LAK this cell or the clean one lacks the second, refined self-consistent run, so their difference is less sure.", "r²SCAN": 0.0293, "PBEsol": 0.0284, "LAK": 0.0274}, {"member": "Mn", "r²SCAN": 0.105, "PBEsol": 0.159, "LDA": 0.177}, {"member": "Mo", "r²SCAN": 0.801, "PBEsol": 0.895, "LDA": 0.893}, {"member": "N", "note": "The clean boundary has 0.065 fΩ m² in r²SCAN. In r²SCAN and PBEsol and LAK this cell or the clean one lacks the second, refined self-consistent run, so their difference is less sure.", "r²SCAN": 0.386, "PBEsol": 0.385, "LAK": 0.384}, {"member": "Ni", "note": "The clean boundary has 0.065 fΩ m² in r²SCAN. In r²SCAN the guest hardly binds to this boundary, if at all, so it wouldn't gather there. Its site lies 3.3 Å from the plane, inside a grain. In r²SCAN and PBEsol and LAK this cell or the clean one lacks the second, refined self-consistent run, so their difference is less sure.", "r²SCAN": 0.0507, "PBEsol": 0.05, "LAK": 0.0519}, {"member": "O", "note": "The clean boundary has 0.065 fΩ m² in r²SCAN. In r²SCAN and PBEsol and LAK this cell or the clean one lacks the second, refined self-consistent run, so their difference is less sure.", "r²SCAN": 0.298, "PBEsol": 0.292, "LAK": 0.297}, {"member": "P", "note": "The clean boundary has 0.065 fΩ m² in r²SCAN. In r²SCAN and PBEsol and LAK this cell or the clean one lacks the second, refined self-consistent run, so their difference is less sure.", "r²SCAN": 0.274, "PBEsol": 0.255, "LAK": 0.293}, {"member": "Ru", "note": "The clean boundary has 0.065 fΩ m² in r²SCAN. In r²SCAN the guest hardly binds to this boundary, if at all, so it wouldn't gather there. Its site lies 0.0 Å from the plane. In r²SCAN and PBEsol and LAK this cell or the clean one lacks the second, refined self-consistent run, so their difference is less sure.", "r²SCAN": 0.519, "PBEsol": 0.525, "LAK": 0.504}, {"member": "S", "note": "The clean boundary has 0.065 fΩ m² in r²SCAN. In r²SCAN and PBEsol and LAK this cell or the clean one lacks the second, refined self-consistent run, so their difference is less sure.", "r²SCAN": 0.416, "PBEsol": 0.392, "LAK": 0.434}, {"member": "Sc", "note": "The clean boundary has 0.065 fΩ m² in r²SCAN. In r²SCAN and PBEsol and LAK this cell or the clean one lacks the second, refined self-consistent run, so their difference is less sure.", "r²SCAN": 0.322, "PBEsol": 0.321, "LAK": 0.331}, {"member": "Si", "note": "The clean boundary has 0.065 fΩ m² in r²SCAN. In r²SCAN and PBEsol and LAK this cell or the clean one lacks the second, refined self-consistent run, so their difference is less sure.", "r²SCAN": 0.137, "PBEsol": 0.129, "LAK": 0.148}, {"member": "Ta", "note": "The clean boundary has 0.065 fΩ m² in r²SCAN. In r²SCAN and PBEsol and LAK this cell or the clean one lacks the second, refined self-consistent run, so their difference is less sure.", "r²SCAN": 0.842, "PBEsol": 0.835, "LAK": 0.862}, {"member": "Ti", "note": "The clean boundary has 0.065 fΩ m² in r²SCAN. In r²SCAN and PBEsol and LAK this cell or the clean one lacks the second, refined self-consistent run, so their difference is less sure.", "r²SCAN": 0.612, "PBEsol": 0.611, "LAK": 0.622}, {"member": "W", "note": "The clean boundary has 0.065 fΩ m² in r²SCAN. In r²SCAN and PBEsol and LAK this cell or the clean one lacks the second, refined self-consistent run, so their difference is less sure.", "r²SCAN": 1.0, "PBEsol": 0.992, "LAK": 1.02}, {"member": "Zn", "note": "The clean boundary has 0.065 fΩ m² in r²SCAN. In r²SCAN and PBEsol and LAK this cell or the clean one lacks the second, refined self-consistent run, so their difference is less sure.", "r²SCAN": 0.0131, "PBEsol": 0.0122, "LAK": 0.0138}], "agreement": {"margin": 0.0019, "PBEsol against r²SCAN": {"on_each_member's_sign": {"agree": 23, "disagree": 0}, "on_each_pair's_order": {"agree": 244, "disagree": 6, "too_close_to_tell": 3}, "mean_difference": 0.00983, "mean_absolute_difference_as_percent_of_the_mean_size": 6.6, "mean_absolute_difference_in_changes_between_members_as_percent_of_their_mean_size": 11.5}, "LAK against r²SCAN": {"on_each_member's_sign": {"agree": 20, "disagree": 0}, "on_each_pair's_order": {"agree": 188, "disagree": 1, "too_close_to_tell": 1}, "mean_difference": 0.00743, "mean_absolute_difference_as_percent_of_the_mean_size": 3.0, "mean_absolute_difference_in_changes_between_members_as_percent_of_their_mean_size": 3.5}, "LDA against r²SCAN": {"on_each_member's_sign": {"agree": 3, "disagree": 0}, "on_each_pair's_order": {"agree": 2, "disagree": 1}, "mean_difference": 0.12, "mean_absolute_difference_as_percent_of_the_mean_size": 37.2, "mean_absolute_difference_in_changes_between_members_as_percent_of_their_mean_size": 16.8}}}, {"quantity": "the added specific resistance at 4.72 guests per nm², in fΩ m²", "methods_and_checks": [{"for": ["Ag", "Al", "B", "C", "Cl", "F", "H", "Mg", "N", "Ni", "O", "P", "Ru", "S", "Sc", "Si", "Ta", "Ti", "W", "Zn"], "about": "Landauer transmission from plane-wave DFT, in r²SCAN, PBEsol and LAK (the meta-GGA of Lebeda, Aschebrock and Kümmel), across one flat, ordered boundary that r²SCAN relaxed from potentials' proposals. The resistance leaves out the perfect crystals' ballistic one. We found no usable measurement of what a known amount of an impurity adds to a boundary's resistance. On elemental metals' clean boundaries this method missed its lab check, as in earlier studies, since real polycrystals resisted up to several times as much. The guests are an ordered array, relaxed from the lowest site that a dilute search found."}, {"for": ["Co", "Mn", "Mo"], "about": "The resistance leaves out the perfect crystals' ballistic one. We found no usable measurement of what a known amount of an impurity adds to a boundary's resistance. On elemental metals' clean boundaries this method missed its lab check, as in earlier studies, since real polycrystals resisted up to several times as much. The guests are an ordered array, relaxed from the lowest site that a dilute search found."}], "members": [{"member": "Ag", "note": "The clean boundary has 0.065 fΩ m² in r²SCAN. In r²SCAN and PBEsol and LAK this cell or the clean one lacks the second, refined self-consistent run, so their difference is less sure.", "r²SCAN": 0.0199, "PBEsol": 0.019, "LAK": 0.0215}, {"member": "Al", "note": "The clean boundary has 0.065 fΩ m² in r²SCAN. In r²SCAN and PBEsol and LAK this cell or the clean one lacks the second, refined self-consistent run, so their difference is less sure.", "r²SCAN": 0.1, "PBEsol": 0.0936, "LAK": 0.11}, {"member": "B", "note": "The clean boundary has 0.065 fΩ m² in r²SCAN. In r²SCAN and PBEsol and LAK this cell or the clean one lacks the second, refined self-consistent run, so their difference is less sure.", "r²SCAN": 0.3, "PBEsol": 0.29, "LAK": 0.32}, {"member": "C", "note": "The clean boundary has 0.065 fΩ m² in r²SCAN.", "r²SCAN": 0.465, "PBEsol": 0.452, "LAK": 0.485}, {"member": "Cl", "note": "The clean boundary has 0.065 fΩ m² in r²SCAN. In r²SCAN and PBEsol and LAK this cell or the clean one lacks the second, refined self-consistent run, so their difference is less sure.", "r²SCAN": 0.81, "PBEsol": 0.771, "LAK": 0.835}, {"member": "Co", "r²SCAN": 0.0727, "PBEsol": 0.286, "LDA": 0.282}, {"member": "F", "note": "The clean boundary has 0.065 fΩ m² in r²SCAN. In r²SCAN and PBEsol and LAK this cell or the clean one lacks the second, refined self-consistent run, so their difference is less sure.", "r²SCAN": 0.492, "PBEsol": 0.475, "LAK": 0.5}, {"member": "H", "note": "The clean boundary has 0.065 fΩ m² in r²SCAN.", "r²SCAN": 0.0998, "PBEsol": 0.0884, "LAK": 0.107}, {"member": "Mg", "note": "The clean boundary has 0.065 fΩ m² in r²SCAN. In r²SCAN and PBEsol and LAK this cell or the clean one lacks the second, refined self-consistent run, so their difference is less sure.", "r²SCAN": 0.0485, "PBEsol": 0.0458, "LAK": 0.0477}, {"member": "Mn", "r²SCAN": 0.144, "PBEsol": 0.201, "LDA": 0.22}, {"member": "Mo", "r²SCAN": 1.01, "PBEsol": 1.07, "LDA": 1.06}, {"member": "N", "note": "The clean boundary has 0.065 fΩ m² in r²SCAN. In r²SCAN and PBEsol and LAK this cell or the clean one lacks the second, refined self-consistent run, so their difference is less sure.", "r²SCAN": 0.717, "PBEsol": 0.694, "LAK": 0.729}, {"member": "Ni", "note": "The clean boundary has 0.065 fΩ m² in r²SCAN. In r²SCAN the guest hardly binds to this boundary, if at all, so it wouldn't gather there. Its site lies 3.3 Å from the plane, inside a grain. In r²SCAN and PBEsol and LAK this cell or the clean one lacks the second, refined self-consistent run, so their difference is less sure.", "r²SCAN": 0.067, "PBEsol": 0.066, "LAK": 0.069}, {"member": "O", "note": "The clean boundary has 0.065 fΩ m² in r²SCAN. In r²SCAN and PBEsol and LAK this cell or the clean one lacks the second, refined self-consistent run, so their difference is less sure.", "r²SCAN": 0.621, "PBEsol": 0.596, "LAK": 0.626}, {"member": "P", "note": "The clean boundary has 0.065 fΩ m² in r²SCAN. In r²SCAN and PBEsol and LAK this cell or the clean one lacks the second, refined self-consistent run, so their difference is less sure.", "r²SCAN": 0.394, "PBEsol": 0.362, "LAK": 0.428}, {"member": "Ru", "note": "The clean boundary has 0.065 fΩ m² in r²SCAN. In r²SCAN the guest hardly binds to this boundary, if at all, so it wouldn't gather there. Its site lies 0.0 Å from the plane. In r²SCAN and PBEsol and LAK this cell or the clean one lacks the second, refined self-consistent run, so their difference is less sure.", "r²SCAN": 0.543, "PBEsol": 0.543, "LAK": 0.538}, {"member": "S", "note": "The clean boundary has 0.065 fΩ m² in r²SCAN. In r²SCAN and PBEsol and LAK this cell or the clean one lacks the second, refined self-consistent run, so their difference is less sure.", "r²SCAN": 0.676, "PBEsol": 0.624, "LAK": 0.718}, {"member": "Sc", "note": "The clean boundary has 0.065 fΩ m² in r²SCAN. In r²SCAN and PBEsol and LAK this cell or the clean one lacks the second, refined self-consistent run, so their difference is less sure.", "r²SCAN": 0.439, "PBEsol": 0.433, "LAK": 0.456}, {"member": "Si", "note": "The clean boundary has 0.065 fΩ m² in r²SCAN. In r²SCAN and PBEsol and LAK this cell or the clean one lacks the second, refined self-consistent run, so their difference is less sure.", "r²SCAN": 0.191, "PBEsol": 0.18, "LAK": 0.205}, {"member": "Ta", "note": "The clean boundary has 0.065 fΩ m² in r²SCAN. In r²SCAN and PBEsol and LAK this cell or the clean one lacks the second, refined self-consistent run, so their difference is less sure.", "r²SCAN": 0.85, "PBEsol": 0.846, "LAK": 0.87}, {"member": "Ti", "note": "The clean boundary has 0.065 fΩ m² in r²SCAN. In r²SCAN and PBEsol and LAK this cell or the clean one lacks the second, refined self-consistent run, so their difference is less sure.", "r²SCAN": 0.68, "PBEsol": 0.691, "LAK": 0.695}, {"member": "W", "note": "The clean boundary has 0.065 fΩ m² in r²SCAN. In r²SCAN and PBEsol and LAK this cell or the clean one lacks the second, refined self-consistent run, so their difference is less sure.", "r²SCAN": 1.13, "PBEsol": 1.11, "LAK": 1.15}, {"member": "Zn", "note": "The clean boundary has 0.065 fΩ m² in r²SCAN. In r²SCAN and PBEsol and LAK this cell or the clean one lacks the second, refined self-consistent run, so their difference is less sure.", "r²SCAN": 0.0313, "PBEsol": 0.0298, "LAK": 0.0331}], "agreement": {"margin": 0.0019, "PBEsol against r²SCAN": {"on_each_member's_sign": {"agree": 23, "disagree": 0}, "on_each_pair's_order": {"agree": 247, "disagree": 5, "too_close_to_tell": 1}, "mean_difference": 0.00284, "mean_absolute_difference_as_percent_of_the_mean_size": 6.2, "mean_absolute_difference_in_changes_between_members_as_percent_of_their_mean_size": 11.0}, "LAK against r²SCAN": {"on_each_member's_sign": {"agree": 20, "disagree": 0}, "on_each_pair's_order": {"agree": 188, "disagree": 1, "too_close_to_tell": 1}, "mean_difference": 0.0134, "mean_absolute_difference_as_percent_of_the_mean_size": 3.2, "mean_absolute_difference_in_changes_between_members_as_percent_of_their_mean_size": 3.6}, "LDA against r²SCAN": {"on_each_member's_sign": {"agree": 3, "disagree": 0}, "on_each_pair's_order": {"agree": 2, "disagree": 1}, "mean_difference": 0.112, "mean_absolute_difference_as_percent_of_the_mean_size": 27.3, "mean_absolute_difference_in_changes_between_members_as_percent_of_their_mean_size": 17.0}}}]}